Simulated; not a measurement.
{"material": "AlN with Si on 6.25% of the cation sites and compensating vacancies on 2.08% of the cation sites, stress-free", "wanted": "its permittivity, stiffness and piezoelectric constants", "series": ["AlN with 3 X on cation sites and 1 cation vacancy, in a cell of 48 formula units, stress-free: the element X changes", "Wurtzites with 3 Si on cation sites and 1 cation vacancy, in a cell of 48 formula units, stress-free: the host changes", "AlN with 3n Si on cation sites and n cation vacancies, in a cell of 48 formula units, stress-free: the number n changes"], "method": "Plane-wave PAW DFT in our DFT code, at 0 K, in a neutral periodic cell of 48 formula units, Al44Si3N48, with a smooth cutoff centred at 570 eV (510 in HSE06). Structures were searched with the learned potential PET-MAD, and relaxed on the forces of r²SCAN+rVV10. The cations are in one fixed quasi-random arrangement. Vacancies and guest anions are on the lowest sites that a search of the stress-free phase found. The cell's a and c are relaxed, and it keeps its hexagonal shape. Values in r²SCAN, PBEsol, LDA and HSE06 are each relaxed again in that functional, on its own lattice. Gaps are between the last filled and the first empty level on four k-points that include Γ, after a search for lower electronic states. Optical permittivities and Born charges are by perturbation theory, on k-points that our DFT code refines. The ions' harmonic response, the stiffness and the Berry phases are by finite differences on the k-point (¼, ¼, ¼), and in HSE06 on those four points.", "definitions": "Permittivities are relative and at fixed strain, stiffnesses are at fixed field, and piezoelectric constants are the proper ones. All are those of one domain, with no part from moving walls, hopping defects or a change of phase. Axis 3 is c, from a cation to the anion that it bonds along c, and the tensors are averaged about it. d33f = e33/C33 and e31f = e31 − e33·C13/C33 are a clamped film's, kt² = e33²/(e33² + ε₀·ε33·C33), and the sound speed is the longitudinal one at open circuit. The effective polar frequency is that at which one vibration with all the Born charges' strength would give the ions' part of the permittivity. The shifts are means along axis 3, for a field or a strain along it, and linearity is tested only there. Coordinations are Hoppe's effective ones.", "known_errors": ["Mean errors of r²SCAN+rVV10 against measurements at room temperature, with marks that were set beforehand: undoped wurtzites' stiffness, 5% on 15 values (mark 10%); undoped wurtzites' piezoelectric constants, 17% on 6 values (mark 20%); undoped wurtzites' static permittivity, 8% on 5 values (mark 15%); AlScN's stiffness, 5% on 14 values (mark 10%) and 8% on 6 changes with doping (mark 50%); AlScN's piezoelectric constants e, 10% on 11 values (mark 20%) and 22% on 2 changes with doping (mark 50%); AlScN's piezoelectric constants d, 13% on 7 values (mark 30%); d33 in wurtzite alloys other than AlScN, 57% on 4 values (mark 30%), which misses; their gain in d33, 37% on 6 changes with doping (mark 50%); AlN alloys' coupling, 36% on 7 values (mark 30%) and 65% on 2 changes with doping (mark 50%), which misses; AlN alloys' sound speed, 6% on 5 values (mark 7%) and 20% on 3 changes with doping (mark 50%); AlN alloys' static permittivity, 19% on 8 values (mark 20%); wurtzites' optical permittivity, 12% on 11 values (mark 10%) and 37% on 5 changes with doping (mark 50%), which misses.", "For AlN and its alloys alone, the sizes were off by these amounts: static permittivity −35 to +15% (9 values); constants e −13 to +24% (14 values); constants d −22 to +28% (9 values); coupling −4 to +94% (7 values); stiffness −16 to +14% (19 values); optical permittivity −6 to −3% (3 values).", "Most alloys' measured values are films' or resonators', and laboratories differ by up to about half, so that error may not all be the method's. Strained films, GaN's piezoelectric constants and hosts other than AlN, GaN and ZnO weren't checked against measurements.", "Against denser k-meshes, in three alloys, the semilocal permittivities, stiffnesses and e33 moved by 0.2% at most, and the shears' e by under 2%.", "In 8 polar cells VASP, along our DFT code's patterns of shifts, differed on average by 12.6% in the ions' part of ε33, 1.2% in e33 and 0.3% in C33.", "In 12 nitride alloys, the standard deviation between two or three quasi-random arrangements was 0 to 8% in e33, 1 to 12% in d33f and 0 to 5% in ε33."], "phases": {"wurtzite": {"static_permittivity_33": {"r²SCAN+rVV10": 9.31, "r²SCAN": 9.33, "PBEsol": 10.0, "LDA": 9.75, "HSE06": 9.31}, "static_permittivity_11": {"r²SCAN+rVV10": 7.92, "r²SCAN": 7.94, "PBEsol": 8.45, "LDA": 8.25, "HSE06": 7.89}, "optical_permittivity_33": {"r²SCAN+rVV10": 4.39, "r²SCAN": 4.37, "PBEsol": 4.78, "LDA": 4.68, "HSE06": 4.31}, "optical_permittivity_11": {"r²SCAN+rVV10": 4.2, "r²SCAN": 4.19, "PBEsol": 4.56, "LDA": 4.47, "HSE06": 4.14}, "e33_C_per_m2": {"r²SCAN+rVV10": 1.51, "r²SCAN": 1.46, "PBEsol": 1.6, "LDA": 1.66, "HSE06": 1.53}, "e31_C_per_m2": {"r²SCAN+rVV10": -0.58, "r²SCAN": -0.56, "PBEsol": -0.62, "LDA": -0.65, "HSE06": -0.58}, "e15_C_per_m2": {"r²SCAN+rVV10": -0.32, "r²SCAN": -0.31, "PBEsol": -0.35, "LDA": -0.37, "HSE06": -0.33}, "d33_pm_per_V": {"r²SCAN+rVV10": 5.2, "r²SCAN": 5.0, "PBEsol": 6.2, "LDA": 6.1, "HSE06": 5.4}, "d31_pm_per_V": {"r²SCAN+rVV10": -2.1, "r²SCAN": -2.0, "PBEsol": -2.5, "LDA": -2.5, "HSE06": -2.2}, "d15_pm_per_V": {"r²SCAN+rVV10": -2.7, "r²SCAN": -2.6, "PBEsol": -3.3, "LDA": -3.3, "HSE06": -2.8}, "d33f_pm_per_V": {"r²SCAN+rVV10": 4.04, "r²SCAN": 3.92, "PBEsol": 4.66, "LDA": 4.62, "HSE06": 4.14}, "e31f_C_per_m2": {"r²SCAN+rVV10": -1.0, "r²SCAN": -0.96, "PBEsol": -1.1, "LDA": -1.15, "HSE06": -1.02}, "thickness_coupling_kt2_percent": {"r²SCAN+rVV10": 6.9, "r²SCAN": 6.5, "PBEsol": 7.8, "LDA": 8.1, "HSE06": 7.1}, "C33_GPa": {"r²SCAN+rVV10": 374, "r²SCAN": 374, "PBEsol": 343, "LDA": 359, "HSE06": 370}, "C11_GPa": {"r²SCAN+rVV10": 397, "r²SCAN": 396, "PBEsol": 367, "LDA": 384, "HSE06": 396}, "C12_GPa": {"r²SCAN+rVV10": 136, "r²SCAN": 133, "PBEsol": 131, "LDA": 138, "HSE06": 136}, "C13_GPa": {"r²SCAN+rVV10": 104, "r²SCAN": 101, "PBEsol": 103, "LDA": 108, "HSE06": 106}, "C44_GPa": {"r²SCAN+rVV10": 119, "r²SCAN": 120, "PBEsol": 108, "LDA": 112, "HSE06": 119}, "sound_speed_along_c_km_per_s": {"r²SCAN+rVV10": 11.09, "r²SCAN": 11.08, "PBEsol": 10.71, "LDA": 10.85, "HSE06": 11.05}, "gap_eV": {"r²SCAN+rVV10": 3.27, "r²SCAN": 3.27, "PBEsol": 2.6, "LDA": 2.86, "HSE06": 4.04}, "lattice_constants_A": {"r²SCAN+rVV10": [3.095, 4.966], "r²SCAN": [3.098, 4.972], "PBEsol": [3.104, 4.976], "LDA": [3.08, 4.938], "HSE06": [3.096, 4.961]}, "what_explains_them_in_r²SCAN+rVV10": {"c_over_a": 1.604, "mean_u": 0.3816, "least_and_most_buckling_of_a_column_A": [0.38, 0.69], "volume_per_cation_site_A3": 20.59, "density_g_per_cm3": 3.265, "by_element": {"Al": {"coordination": 4.0, "bond_A": 1.885, "bader_charge_e": 2.5, "born_charge_11_33_e": [2.54, 2.7], "shift_against_N_pm_per_MV_per_cm": 0.22, "shift_against_N_pm_per_percent_of_strain": 0.94}, "Si": {"coordination": 3.9, "bond_A": 1.764, "bader_charge_e": 3.16, "born_charge_11_33_e": [3.08, 3.16], "shift_against_N_pm_per_MV_per_cm": 0.16, "shift_against_N_pm_per_percent_of_strain": 0.72}, "N": {"coordination": 3.9, "bond_A": 1.875, "bader_charge_e": -2.49, "born_charge_11_33_e": [-2.52, -2.67]}}, "largest_shear_stress_that_the_held_shape_leaves_GPa": 0.4, "vacancies'_and_guest_anions'_sites": [{"what": "cation vacancy", "bonded_sites": ["N", "N", "N", "N"], "nearest_dopant_A": 3.1}], "effective_polar_frequency_11_33_per_cm": [670, 616], "ions'_part_of_the_permittivity_33": {"linear": 4.92, "between fields of ±1 MV/cm": 4.92}, "with_the_ions_clamped": {"e33_C_per_m2": -0.43, "C33_GPa": 481}, "ions'_part_of_e33_C_per_m2": {"linear": 1.94, "between strains of ±0.5%": 1.94}}}}, "changes": {"from": "AlN, stress-free", "the wurtzite phase's static permittivity along c": {"r²SCAN+rVV10": 0.16, "r²SCAN": 0.16, "PBEsol": 0.21, "LDA": 0.22, "HSE06": 0.16, "methods_agree_on_the_sign": "yes"}, "the wurtzite phase's e33, in C/m²": {"r²SCAN+rVV10": 0.0, "r²SCAN": 0.0, "PBEsol": 0.01, "LDA": 0.02, "HSE06": 0.0, "methods_agree_on_the_sign": "too close to tell"}, "the wurtzite phase's d33 with its plane clamped, in pm/V": {"r²SCAN+rVV10": 0.12, "r²SCAN": 0.11, "PBEsol": 0.18, "LDA": 0.19, "HSE06": 0.12, "methods_agree_on_the_sign": "yes"}, "the wurtzite phase's thickness coupling kt², in %": {"r²SCAN+rVV10": 0.1, "r²SCAN": 0.1, "PBEsol": 0.2, "LDA": 0.2, "HSE06": 0.0, "methods_agree_on_the_sign": "too close to tell"}, "the wurtzite phase's C33, in GPa": {"r²SCAN+rVV10": -10, "r²SCAN": -10, "PBEsol": -11, "LDA": -12, "HSE06": -11, "methods_agree_on_the_sign": "yes"}}, "r²SCAN+rVV10_structure_of_the_wurtzite_phase": {"cell_A": [[9.285, 0.0, 0.0], [0.0, 10.721, 0.0], [0.0, 0.0, 9.931]], "fractional_positions": {"Al": "0.9999 0.9999 0.0002; 0.1663 0.2499 0.0016; 0.9983 0.1680 0.2519; 0.1669 0.4176 0.2536; 0.0006 0.0015 0.5017; 0.1652 0.2516 0.4995; 0.9993 0.1666 0.7505; 0.1655 0.4157 0.7498; 0.9992 0.4993 0.0001; 0.1666 0.7498 0.9997; 0.9997 0.6650 0.2502; 0.1681 0.9178 0.2498; 0.9959 0.4989 0.4990; 0.1683 0.7477 0.5004; 0.9987 0.6658 0.7493; 0.1659 0.9150 0.7495; 0.3333 0.9999 0.0004; 0.4997 0.2483 0.9994; 0.3359 0.1676 0.2512; 0.5007 0.4189 0.2552; 0.5040 0.2546 0.4997; 0.3324 0.1693 0.7496; 0.3309 0.4994 0.9997; 0.5008 0.7497 0.9980; 0.3335 0.6642 0.2502; 0.5004 0.9164 0.2511; 0.3396 0.4965 0.4987; 0.5005 0.7467 0.4977; 0.3357 0.6655 0.7500; 0.5017 0.9152 0.7484; 0.6666 0.0000 0.0003; 0.8334 0.2509 0.0006; 0.6670 0.1682 0.2510; 0.8323 0.4196 0.2570; 0.6677 0.0010 0.5002; 0.8333 0.2547 0.4985; 0.6686 0.1682 0.7506; 0.8295 0.4169 0.7459; 0.6671 0.5019 0.9912; 0.8318 0.7493 0.9980; 0.8321 0.9156 0.2521; 0.8310 0.7477 0.4970; 0.6648 0.6625 0.7470; 0.8324 0.9150 0.7491", "Si": "0.3333 0.0003 0.5013; 0.5026 0.4179 0.7518; 0.6660 0.6679 0.2524", "N": "0.9997 0.9984 0.1919; 0.1680 0.2494 0.1932; 0.0018 0.1643 0.4416; 0.1679 0.4185 0.4443; 0.0005 0.9985 0.6918; 0.1665 0.2493 0.6904; 0.0004 0.1660 0.9416; 0.1660 0.4157 0.9400; 0.0011 0.5009 0.1894; 0.1672 0.7514 0.1913; 0.0014 0.6694 0.4398; 0.1771 0.9205 0.4451; 0.0002 0.5005 0.6917; 0.1682 0.7483 0.6908; 0.9997 0.6675 0.9407; 0.1678 0.9168 0.9394; 0.3348 0.9996 0.1905; 0.5013 0.2507 0.1880; 0.3337 0.1554 0.4463; 0.4837 0.4063 0.4336; 0.3341 0.0008 0.6812; 0.4999 0.2588 0.6956; 0.3326 0.1651 0.9391; 0.4956 0.4142 0.9341; 0.3331 0.5005 0.1877; 0.5066 0.7468 0.1907; 0.3333 0.6658 0.4406; 0.4887 0.9222 0.4448; 0.3426 0.4947 0.6959; 0.5000 0.7498 0.6880; 0.3336 0.6667 0.9404; 0.4988 0.9169 0.9391; 0.6660 0.9991 0.1922; 0.8319 0.2510 0.1899; 0.6664 0.1653 0.4418; 0.8470 0.4108 0.4369; 0.6655 0.0009 0.6906; 0.8338 0.2487 0.6910; 0.6666 0.1661 0.9404; 0.8344 0.4159 0.9410; 0.6653 0.5119 0.1887; 0.8254 0.7457 0.1904; 0.6650 0.6899 0.4208; 0.8360 0.9181 0.4421; 0.6559 0.4948 0.7166; 0.8312 0.7480 0.6886; 0.6658 0.6700 0.9387; 0.8332 0.9165 0.9408"}}, "run_times": ["one phase's search with PET-MAD, and its r²SCAN+rVV10 relaxations in our DFT code, 2 runs (95 atoms): 412 to 683 s each on 8 vCPUs (AMD EPYC).", "r²SCAN+rVV10 relaxations and responses to fields and strains, for 1 phase, in our DFT code (95 atoms): 724 s on 16 vCPUs (AMD EPYC).", "the phases relaxed again in r²SCAN, in our DFT code, with steps from PET-MAD (95 atoms): 67 s on 8 vCPUs (AMD EPYC).", "r²SCAN relaxations and responses to fields and strains, for 1 phase, in our DFT code (95 atoms): 597 s on 16 vCPUs (AMD EPYC).", "the phases relaxed again in PBEsol, in our DFT code, with steps from PET-MAD (95 atoms): 45 s on 8 vCPUs (AMD EPYC).", "PBEsol relaxations and responses to fields and strains, for 1 phase, in our DFT code (95 atoms): 279 s on 16 vCPUs (AMD EPYC).", "the phases relaxed again in LDA, in our DFT code, with steps from PET-MAD (95 atoms): 32 s on 8 vCPUs (AMD EPYC).", "LDA relaxations and responses to fields and strains, for 1 phase, in our DFT code (95 atoms): 373 s on 16 vCPUs (AMD EPYC).", "HSE06 relaxations and responses to fields and strains, for 1 phase, in our DFT code (95 atoms): 111 s on one H200."]}